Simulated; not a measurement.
{"formula": "Li2V2Se3S", "space_group": "P3m1", "property": "relaxed structure and formation energy", "method": {"name": "r²SCAN", "program": "dft", "known_error": "On compounds other than oxides and halides in our tests, it missed measured formation enthalpies by 0.06 eV per atom and volumes by 1.6% on average. Its competing phases and elements may have used any of our builds. Put on one zero, their energies agreed within 0.13 meV per atom in nine of ten, but about one magnetic run in fifty ended in another state."}, "notes": ["A learned potential took the relaxation's first steps, and DFT finished it. No distortion of lower symmetry was looked for, except any that an order of spins or orbitals brings, so the crystal may be unstable against one.", "The hull is built from a list of measured and predicted phases of these elements, in the same method. Most of those were relaxed by a learned potential and then loosely by DFT, which in a few left the potential's cell as it was.", "In our tests the cohesive energies of 22 transition metals missed by 0.4 eV per atom on average, and a compound carries its elements' errors in proportion.", "A label such as Li1 counts that element's sites, in the structure's order.", "The formation energy is relative to bcc Li, bcc V, trigonal Se and orthorhombic S₈.", "Our list of phases has no other structure of this formula, so none was compared.", "Its gap is called direct or indirect in the zone of the magnetic cell, which is 4 times as large as the crystal's primitive cell and folds its bands.", "r²SCAN can choose the wrong magnetic order, or give one to a crystal that really has none."], "caution": "Some of these results are doubtful; see the notes after them.", "structure": {"cell": {"a": 3.464, "c": 13.176}, "sites": [["Li", "1a", 0, 0, 0], ["Li", "1a", 0, 0, 0.4911], ["V", "1a", 0, 0, 0.2322], ["V", "1a", 0, 0, 0.7433], ["Se", "1b", "1/3", "2/3", 0.624], ["Se", "1b", "1/3", "2/3", 0.8621], ["Se", "1c", "2/3", "1/3", 0.3529], ["S", "1c", "2/3", "1/3", 0.1236]], "relaxed_in": "r²SCAN", "before_relaxation": {"source": "a calculated one from the Open Quantum Materials Database", "space_group": "P3m1", "cell": {"a": 3.374, "c": 13.228}, "sites": [["Li", "1a", 0, 0, 0], ["Li", "1a", 0, 0, 0.4874], ["V", "1a", 0, 0, 0.2295], ["V", "1a", 0, 0, 0.7395], ["Se", "1b", "1/3", "2/3", 0.6214], ["Se", "1b", "1/3", "2/3", 0.8576], ["Se", "1c", "2/3", "1/3", 0.3492], ["S", "1c", "2/3", "1/3", 0.1224]]}}, "values": {"formation_energy_eV_per_atom": -1.16, "energy_above_hull_meV_per_atom": 59, "cohesive_energy_eV_per_atom": 4.04, "band_gap_eV": 0.18, "gap_is_direct": false, "least_direct_gap_eV": 0.23, "density_g_per_cm3": 4.67, "volume_Å3_per_atom": 17.12, "magnetic_order": "antiferromagnetic", "kind_of_order_is_decided_in_this_method": true, "net_moment_μB_per_formula_unit": 0.0, "dimensions_of_bonding": 3, "is_polar": true, "nearest_neighbours_Å": {"V–S": 2.46, "V–Se": 2.54, "Li–S": 2.58, "Li–Se": 2.66}, "neighbours": {"Li1": "3 S at 2.58 Å and 3 Se at 2.70 Å [LiS₃Se₃ octahedron, angles 80 to 98°]", "Li2": "6 Se (3 at 2.66 and 3 at 2.71 Å) [LiSe₆ octahedron, angles 80 to 100°]", "V1": "3 S at 2.46 Å and 3 Se at 2.56 Å [VS₃Se₃ trigonal prism]", "V2": "6 Se at 2.54 Å [VSe₆ trigonal prism]", "Se1, Se2 and Se3": "3 V at 2.54 to 2.56 Å and 3 Li at 2.66 to 2.71 Å", "S": "3 V at 2.46 Å and 3 Li at 2.58 Å"}, "shortest_distances_of_other_pairs_Å": {"Li–V": 3.06, "Li–Li": 3.46, "V–V": 3.46}, "lowest_mixture_of_other_formulas": [{"formula": "V5Se8", "space_group": "C2/m", "share_of_atoms": 0.406, "formation_energy_eV_per_atom": -0.98, "structure_is_from": "the Materials Project"}, {"formula": "Li2Se", "space_group": "Fm-3m", "share_of_atoms": 0.375, "formation_energy_eV_per_atom": -1.429, "structure_is_from": "the Materials Project"}, {"formula": "V3S4", "space_group": "C2/m", "share_of_atoms": 0.219, "formation_energy_eV_per_atom": -1.304, "structure_is_from": "the Materials Project"}], "energy_above_that_mixture_meV_per_atom": 59}, "notes_on_the_results": {"notes": ["Through its 3 Se and 3 S, Li1 shares faces with 2 V, edges with 6 Li, and corners with 12 V. Through its 6 Se, Li2 shares faces with 2 V, edges with 6 Li, and corners with 12 V. Through its 3 Se and 3 S, V1 shares faces with 2 Li, edges with 6 V, and corners with 12 Li. Through its 6 Se, V2 shares faces with 2 Li, edges with 6 V, and corners with 12 Li.", "A non-collinear magnetic order, of which none was calculated, is likely to be lower.", "In its magnetic order, a distortion shifts atoms by up to 0.02 Å, which is averaged out in the structure that is given.", "Calculated moments can open a gap as narrow as this crystal's in one that is really a metal, as r²SCAN's do in TaSe₂, though a real gap may also be wider."]}, "run_times": {"relaxation_and_ground_state": ["The learned potential PET-OMat, first guess at the structure, which DFT may not use (8 atoms): 10 s on 4 vCPUs (Intel Xeon).", "r²SCAN single point, 14 runs: from 7 s (8 atoms, 144 k-points, light settings) to 37 s (16 atoms, 64 k-points, spin-polarised, light settings) on 4 vCPUs (Intel Xeon), summing to 4.7 min.", "r²SCAN single point, 10 runs: from 5 s (16 atoms, 72 k-points, spin-polarised, light settings) to 91 s (32 atoms, 144 k-points, spin-polarised) on 16 vCPUs, summing to 5.3 min.", "r²SCAN relaxation, 2 runs (8 atoms, 225 k-points): 26 s (7 steps) and 33 s (6 steps) on 4 vCPUs (Intel Xeon).", "r²SCAN relaxation, 6 runs (spin-polarised): from 16 s (8 atoms, 324 k-points, 7 steps) to 66 s (32 atoms, 42 k-points, 7 steps) on 16 vCPUs (Intel Xeon), summing to 3.1 min.", "r²SCAN single point, 3 runs (spin-polarised, light settings): from 25 s (8 atoms, 144 k-points) to 56 s (16 atoms, 64 k-points) on 4 vCPUs (Intel Xeon), summing to 2.1 min.", "r²SCAN single point (32 atoms, 36 k-points, spin-polarised, light settings): 66 s on 16 vCPUs (AMD EPYC).", "r²SCAN relaxation (8 atoms, 324 k-points, spin-polarised, 6 steps): 1.7 min on 16 vCPUs (Intel Xeon).", "r²SCAN single point with band energies, 3 runs (32 atoms, 144 k-points, spin-polarised): from 2.9 min (bands at 44 k-points) to 4.3 min (bands at 38 k-points) on 16 vCPUs (Intel Xeon), summing to 10 min.", "Together these used 6.3 vCPU-hours."]}}